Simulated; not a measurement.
{"formula": "SrCaCo", "space_group": "C2/m", "property": "plasma frequency and Fermi velocity", "method": {"name": "r²SCAN+rVV10", "program": "The DFT code and BoltzTraP2 26.3.1", "known_error": "In our tests on 28 metals, its plasma frequencies missed the measured ones by 13% in the median and were mostly too high, most of all in the magnets Fe and FeSn, at 1.7 and 2.6 times the measured."}, "notes": ["BoltzTraP2 interpolated the bands from 414 irreducible k-points. The sums over the Fermi surface are at 300 K, without spin–orbit coupling. The plasma frequency is Drude's, unscreened. All electrons are taken to have one mean free path λ, which isn't calculated. Correlations that make electrons heavier are left out.", "These are the figures of the magnetic order that is given, and can change much with that order.", "The remaining notes are on the crystal's structure and ground state.", "r²SCAN puts the magnetic metals Cr, Fe and Co too low in energy beside many of their compounds, so one that has been made can seem unstable, most of all where that element is among its competing phases.", "r²SCAN+rVV10 can give a metal moments that are too large, or that the real one lacks, and can choose the wrong order."], "values": {"plasma_frequency_eV": 1.29, "rms_fermi_velocity_1e5_m_per_s": 2.08, "resistivity_times_mean_free_path_1e-16_ohm_m2": 67.5, "lowest_plasma_frequency_eV": 1.13, "highest_plasma_frequency_eV": 1.52, "resistivity_times_mean_free_path_along_best_axis_1e-16_ohm_m2": 52.5, "resistivity_times_mean_free_path_along_worst_axis_1e-16_ohm_m2": 86.6}, "structure": {"cell": {"a": 15.715, "b": 4.051, "c": 6.497, "beta": 100.02}, "sites": [["Sr", "4i", 0.0852, 0, 0.2863], ["Ca", "4i", 0.3302, 0, 0.1884], ["Co", "4i", 0.2578, 0, 0.5765]], "relaxed_in": "r²SCAN+rVV10", "starting_structure": "a calculated one from the Alexandria database"}, "ground_state": {"method": "r²SCAN+rVV10", "program": "dft", "energy_above_hull_meV_per_atom": 164, "magnetic_order": "antiferromagnetic"}, "notes_on_the_results": {"notes": ["The plasma frequency is 1.52 eV along c, 1.19 along b and 1.13 normal to the bc plane, with a root mean square of 1.29. On their own k-mesh, these sums have 0.50 states per eV and atom at the Fermi level.", "The resistivity times λ is 52.5 × 10⁻¹⁶ Ω m² at 3° from the normal to the ab plane, 72.3 along b and 86.6 at 3° from a, with a harmonic mean of 67.5."]}, "run_times": {"this_property": ["r²SCAN+rVV10 single point with band energies, 5 runs (12 atoms, 288 k-points, spin-polarised): from 89 s (bands at 64 k-points) to 2.5 min (bands at 320 k-points) on 16 vCPUs (Intel Xeon), summing to 10 min.", "BoltzTraP2, band interpolation and Boltzmann transport, 3 runs (12 atoms, 14 bands): from 5 s (64 irreducible k-points) to 5 s (414 irreducible k-points) on 4 vCPUs (AMD EPYC), summing to 15 s.", "Together these used 2.8 vCPU-hours."]}}